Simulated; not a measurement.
{"formula": "EuRh2P2", "space_group": "I4/mmm", "property": "surface energy and work function", "of": {"face": "(1 0 3)", "termination": "Rh, with P at 0.25 Å beneath it as cut"}, "method": {"name": "r²SCAN on a slab", "program": "dft", "known_error": "In our r²SCAN tests on four faces of Fe and Ni, work functions were 0.25 to 1.0 eV too low, and Fe's mean surface energy matched measurement; other magnets' are untested."}, "notes": ["The slab was started in the crystal's magnetic order, and no other was tried at the face.", "The surface stress is rough: in our test on one face of a metal, it went from 0.8 to 1.9 N/m with the mesh and the thickness.", "The moments are sizes, for each element's outermost atoms, however deep those lie. Each is within a sphere whose radius is about 0.4 of its atom's shortest bond, so a change in that bond at the face changes the value by that alone.", "The slab is bare and stoichiometric. A learned potential (PET-OMat) chose its cut and starting positions, from which r²SCAN relaxed it. A reconstruction may have been missed, and no other thickness was tried.", "The remaining notes are on the crystal's structure and ground state.", "A real form can lie above another if it is made at high pressure or temperature. DFT can also misrank two forms, as r²SCAN puts rutile above anatase, and hcp Co above bcc.", "r²SCAN can make the volume of a compound of divalent Eu 5% too small.", "r²SCAN puts europium's filled 4f states too high, which often closes a gap.", "r²SCAN can choose the wrong magnetic order in a metal."], "structure": {"cell": {"a": 4.014, "c": 9.911}, "sites": [["Eu", "2a", 0, 0, 0], ["Rh", "4d", 0, 0.5, 0.25], ["P", "4e", 0, 0, 0.3846]], "relaxed_in": "r²SCAN", "starting_structure": "a calculated one from the Materials Project", "slab": {"atoms": 50, "thickness_A": 12.8, "surface_cell": {"a": 4.01, "b": 15.6, "gamma": 90.0}}}, "values": {"surface_energy_J_per_m2": 0.85, "work_function_eV": 3.52, "tensile_surface_stress_averaged_over_directions_N_per_m": -0.1, "outer_atoms_move_out_from_slab_middle_A": {"Rh": -0.35}, "moment_within_spheres_of_topmost_atoms_μB": {"Eu": 6.76}, "their_moment_within_spheres_in_the_crystal_μB": {"Eu": 6.65}}, "ground_state": {"method": "r²SCAN", "program": "dft", "energy_above_hull_meV_per_atom": 70, "magnetic_order": "antiferromagnetic"}, "notes_on_the_results": {"notes": ["The cut breaks 19.2 Eu–Rh (3.19 Å), 12.8 Eu–P (3.06 Å), 6.4 Rh–P (2.41 Å), 6.4 Rh–Rh (2.84 Å) and 3.2 P–P (2.29 Å) bonds per nm², for the two new faces together.", "The remaining notes are on the crystal's structure and ground state.", "The crystal lies 70 meV per atom above another structure of this formula, one built by analogy with a form of EuIr₂P₂, in space group P3_221."]}, "run_times": {"this_property": ["The learned potential PET-OMat, first guess at the structure, which DFT may not use (10 atoms): 14 s on 4 vCPUs (AMD EPYC).", "The learned potential PET-OMat, screening and relaxations of candidate slabs, 3 runs (at most 96 atoms): from 23 s (1 face) to 2.0 min (12 faces) on 16 vCPUs (Intel Xeon), summing to 3.1 min.", "r²SCAN relaxation in a fixed cell, 5 runs (spin-polarised, cell with vacuum): from 37 s (20 atoms, 81 k-points, 5 steps) to 6.5 min (60 atoms, 18 k-points, 7 steps) on 16 vCPUs, summing to 13 min.", "r²SCAN single point, 10 runs (spin-polarised): from 15 s (10 atoms, 1,372 k-points) to 6.1 min (60 atoms, 42 k-points, cell with vacuum) on 16 vCPUs, summing to 16 min.", "Together these used 8.5 vCPU-hours.", "These runs were for 5 cuts of its faces together."]}}